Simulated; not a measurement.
{"molecule": "ZnMe(dmp)", "what": "The cross section and rate for the ionisation of (3-dimethylaminopropyl)(methyl)zinc by electrons, with its polarisability, in the gas", "formula": "C6H15NZn", "ligands": {"Me": "methyl", "dmp": "3-dimethylaminopropyl"}, "about": "Each species is calculated as one molecule in vacuum, in its lowest form found. Molecules are chosen to fill series, and some have never been made.", "series": ["The ions of Zn(dmp)X, in the gas", "The ions of ZnMeX, in the gas", "The ions of ZnMe₂₋ₙ(dmp)ₙ, in the gas"], "method": {"structure": "The lowest form found of the neutral, a singlet, from starts that the learned potential OrbMol-v2 proposed. It was relaxed in ωB97X-D3(BJ), in PySCF.", "cross_section": "The binary-encounter-Bethe (BEB) model of Kim and Rudd (Phys. Rev. A 50, 3954), a formula with no fitted constant, on the binding and kinetic energies of Hartree–Fock orbitals from PySCF 2.15.1. Those are in def2-TZVP. The level with the largest share (95%) of the orbital that ωB97X-D3(BJ)'s ion lacks is moved to ωB97M-V's vertical ionisation energy, as is any that lies above that, and the others keep Hartree–Fock's energies, which are often too deep. The rates depend strongly on those levels, so they're rougher than the peak. It's the total over all the ions that a collision gives, but leaves out excitation followed by autoionisation. Orbitals of like energies are listed together. Atoms beyond Ne have that basis uncontracted, and SBKJC core potentials, after Huo and Kim (Chem. Phys. Lett. 319, 576). Ionisation from those cores is left out.", "on_G₀W₀'s_levels": "The same sum, on ωB97X-D3(BJ)'s orbitals in that basis, with their binding energies from PySCF's G₀W₀ (density-fitted, by analytic continuation), and with no level moved. Each estimates a band of the photoelectron spectrum, without spin–orbit coupling, though beyond about 20 eV a real band often breaks up into satellites. Levels that DFT puts deeper than 40 eV only keep DFT's energies, and are marked so. A level's make-up is Löwdin's, in the free atoms' orbitals.", "dipole_and_polarisability": "ωB97M-V without its VV10 term, in PySCF, with all electrons in x2c-TZVPPall and diffuse functions. The polarisability is the electronic part alone, from the dipole in small static fields."}, "checks_against_measurements": ["On 13 measured peak cross sections of main-group molecules (etchants, CO2 and halides of Si, Ga, Ge and Sn), BEB on Hartree–Fock's levels is off by a mean of 1.54 Å² (20.6%), and it misses the limits that were set beforehand (20% in values, 50% in their differences, and 85% of those with the right sign). Its mean signed error is -9.8%, and its largest is 3.71 Å². Its differences between related molecules are 38% off, and 10 of the 11 that are clearly not zero have the right sign. On those 13, BEB on G₀W₀'s levels is off by 22.7%, and misses the limits too. On 7 more (alcohols, oxides of nitrogen and C2H2), which are too few to judge, the two are off by 12.5% and 20.6%, or 16.1% and 19.5% with a rough value for SiMe4.", "The rates, and the cross sections away from the peak, aren't checked.", "On 240 measured photoelectron bands up to 20 eV, of 50 small closed-shell molecules with no metal (matched in order), G₀W₀ is off by a mean of 0.24 eV (1.6%) and at most 1.0 eV, which passes the limit of 3% that was set beforehand. On 58 measured first bands of closed shells, many with heavy atoms, G₀W₀ is off by a mean of 0.15 eV (1.3%) and at most 0.5 eV, which passes the limit of 3% that was set beforehand. Radicals' aren't checked.", "On 16 measured polarisabilities (of hydrides, halides, three metallocenes and OsO4), ωB97M-V is off by a mean of 0.31 Å³ (3.6%), which passes the limit of 6% that was set beforehand, as do its trends. It had no case like this one, so this counts as unchecked."], "vertical_ionisation_energy_eV": {"ωB97M-V": 8.23, "PBE0-D3(BJ)": 7.96, "r²SCAN-D4": 7.81, "B2GP-PLYP-D3(BJ)": 8.15}, "Hartree–Fock_orbitals_[binding_eV,kinetic_eV,electrons]": [[8.9, 33.8, 2, "moved to the ionisation energy"], [9.8, 45.2, 2], [11.6, 35.4, 2], [12.3, 31.0, 2], [12.8, 35.4, 2], [13.5, 29.1, 4], [13.9, 34.6, 4], [14.5, 30.9, 2], [15.3, 27.4, 2], [15.4, 30.2, 2], [16.0, 30.2, 2], [17.2, 34.3, 2], [18.0, 33.1, 2], [18.2, 40.3, 2], [19.6, 238.4, 2], [20.1, 288.6, 8], [21.1, 83.3, 2], [22.8, 39.5, 2], [23.9, 40.1, 2], [25.1, 39.0, 2], [26.4, 36.8, 2], [28.2, 36.5, 2], [34.1, 46.0, 2], [104.7, 151.2, 6], [156.9, 79.2, 2], [305.4, 436.0, 12], [424.0, 601.9, 2]], "BEB_cross_section_Å²": {"10 eV": 0.392, "12 eV": 1.05, "15 eV": 2.85, "20 eV": 7.15, "30 eV": 13.8, "50 eV": 19.6, "70 eV": 21.0, "100 eV": 20.6, "200 eV": 16.8, "500 eV": 10.2, "1000 eV": 6.3}, "its_peak": {"eV": 78, "Å²": 21.0}, "BEB_rate_coefficient_for_Maxwellian_electrons_m³_per_s": {"kT = 2 eV": {"value": 6.2e-16, "with_the_methods'_highest_and_lowest_ionisation_energies": [6.2e-16, 7.5e-16]}, "kT = 3 eV": {"value": 4.4e-15, "with_the_methods'_highest_and_lowest_ionisation_energies": [4.4e-15, 4.9e-15]}, "kT = 5 eV": {"value": 2.7e-14, "with_the_methods'_highest_and_lowest_ionisation_energies": [2.7e-14, 2.8e-14]}, "kT = 10 eV": {"value": 1.4e-13, "with_the_methods'_highest_and_lowest_ionisation_energies": [1.4e-13, 1.4e-13]}}, "on_G₀W₀'s_levels": {"G₀W₀_levels_[binding_eV,kinetic_eV,electrons,make-up]": [[8.4, 38.1, 2, "75% C 2p"], [8.9, 54.7, 2, "37% C 2p, 35% N 2p"], [10.8, 38.7, 2, "43% C 2p, 20% Zn 4s"], [11.6, 34.9, 2, "53% C 2p, 43% H 1s"], [11.9, 39.2, 2, "70% C 2p"], [12.8, 39.9, 6, "55% C 2p, 33% H 1s"], [13.1, 35.9, 2, "59% C 2p, 30% H 1s"], [13.7, 31.9, 2, "55% C 2p, 38% H 1s"], [14.4, 33.0, 2, "60% C 2p, 34% H 1s"], [14.4, 44.1, 2, "57% C 2p, 30% H 1s"], [14.7, 87.3, 2, "49% C 2p, 24% H 1s"], [15.4, 253.2, 8, "82% Zn 3d"], [15.4, 283.6, 2, "93% Zn 3d"], [16.0, 67.4, 2, "44% C 2p"], [16.7, 36.7, 2, "53% C 2p, 21% H 1s"], [16.8, 41.3, 2, "48% C 2p, 22% N 2p"], [18.8, 39.2, 2, "32% H 1s, 29% C 2p"], [20.3, 38.4, 2, "30% H 1s, 30% C 2s"], [21.0, 36.0, 2, "52% C 2s, 41% H 1s"], [22.0, 38.8, 2, "46% C 2s, 26% H 1s"], [23.4, 37.8, 2, "47% C 2s, 30% H 1s"], [24.5, 37.3, 2, "58% C 2s, 21% H 1s"], [29.1, 46.7, 2, "42% N 2s, 27% C 2s"], [89.1, 150.6, 6, "100% Zn 3p", "DFT's"], [136.3, 78.8, 2, "99% Zn 3s", "DFT's"], [279.5, 435.5, 12, "99% C 1s", "DFT's"], [392.9, 601.4, 2, "100% N 1s", "DFT's"]], "BEB_cross_section_Å²": {"10 eV": 0.431, "12 eV": 1.19, "15 eV": 3.47, "20 eV": 8.22, "30 eV": 15.4, "50 eV": 21.5, "70 eV": 23.0, "100 eV": 22.7, "200 eV": 18.6, "500 eV": 11.4, "1000 eV": 7.07}, "its_peak": {"eV": 78, "Å²": 23.1}, "BEB_rate_coefficient_for_Maxwellian_electrons_m³_per_s": {"kT = 2 eV": 7e-16, "kT = 3 eV": 5.1e-15, "kT = 5 eV": 3.1e-14, "kT = 10 eV": 1.6e-13}, "agreement": "Its first level, at 8.36 eV, is 2% above ωB97M-V's vertical ionisation energy. Its peak is 10% above that on Hartree–Fock's levels, and its rate at kT = 3 eV is 15% above theirs."}, "in_ωB97M-V": {"dipole_moment_D": 2.93, "mean_polarisability_Å³": 16.2}, "atoms_in_ωB97X-D3(BJ)_Å": "Zn 0.000 0.000 0.000; C 1.061 0.561 -1.556; H 1.279 1.644 -1.521; H 2.028 0.038 -1.640; H 0.509 0.377 -2.495; C -0.751 -0.874 1.615; C -1.855 0.040 2.171; C -2.680 0.665 1.042; N -1.825 1.372 0.072; C -1.329 2.644 0.595; C -2.485 1.566 -1.216; H -1.191 -1.845 1.320; H -0.007 -1.107 2.394; H -1.413 0.843 2.787; H -2.556 -0.490 2.842; H -3.465 1.345 1.432; H -3.191 -0.141 0.491; H -0.771 2.480 1.528; H -0.646 3.100 -0.137; H -2.155 3.353 0.803; H -3.384 2.208 -1.131; H -2.789 0.592 -1.627; H -1.782 2.032 -1.922", "run_times": ["ωB97X-D3(BJ) relaxations of a neutral species, with its vibrations, and its single points in four functionals and with spin–orbit coupling, and its ions at that structure, its Hartree–Fock orbitals and its dipole in small fields, in PySCF (23 atoms): 1,160 s on 8 vCPUs (Intel Xeon).", "ωB97X-D3(BJ) single points of a neutral and its cation, with the neutral's Hartree–Fock orbitals and G0W0 levels, in PySCF (23 atoms): 338 s on 8 vCPUs (AMD EPYC)."]}